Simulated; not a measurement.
{"formula": "Gd3In", "space_group": "Pm-3m", "property": "Mössbauer parameters", "of": {"nucleus": "155Gd"}, "method": {"name": "r²SCAN", "program": "dft", "known_error": "In our tests its isomer shifts missed 17 measured ones by 0.02 mm/s on average, of a range of 0.7."}, "notes": ["The parameters are for atoms at rest. Velocities are for the γ ray of 86.5 keV. The coupling is eQVzz, for the ground level's tabulated quadrupole moment Q of +1270 mb (Stone, IAEA, INDC(NDS)-0833, 2021).", "The isomer shift is against a source in SmPd₃, from the density at the nucleus by a straight line that is fitted to the measured shifts of 17 sites. Thirteen of those sites are in closely related silicides, and none is in an oxide. In our tests on three metals, Vzz was 0.4 to 1.6 times the measured one.", "Spin–orbit coupling is left out, which can move the gradients at and beside Gd and In. In our tests it moved some heavy elements' by next to nothing, and Bi's in Bi₂Se₃ by over half.", "The gradients are those of the magnetic state, whose order, uneven filling of the orbitals or slight distortion can give a site a gradient or an asymmetry that the structure's symmetry forbids.", "The remaining notes are on the crystal's structure and ground state.", "r²SCAN can choose the wrong magnetic order in a metal."], "caution": "The crystal's structure or ground state is in some doubt; see the notes after the results.", "values": {"sites": {"Gd": {"isomer_shift_mm_per_s": 0.17, "quadrupole_coupling_mm_per_s": 2.51, "Vzz_1e21_V_per_m2": 5.71, "asymmetry": 0, "Vzz_axis": "along ⟨100⟩"}}}, "structure": {"cell": {"a": 4.887}, "sites": [["Gd", "3c", 0, 0.5, 0.5], ["In", "1a", 0, 0, 0]], "relaxed_in": "r²SCAN", "starting_structure": "a calculated one from the Materials Project"}, "ground_state": {"method": "r²SCAN", "program": "dft", "energy_above_hull_meV_per_atom": 0, "magnetic_order": "ferromagnetic"}, "notes_on_the_results": {"notes": ["No hyperfine field is given, since in our tests at Eu and Gd its contact part was 3 to 8 times the whole measured field.", "The remaining notes are on the crystal's structure and ground state.", "Learned potentials relaxed some other structures of this formula and put them higher, and DFT didn't calculate them, so one may still be lower."]}, "run_times": {"this_property": ["r²SCAN single point with electric field gradients (4 atoms, 8,788 k-points, spin-polarised): 18 s on 16 vCPUs (AMD EPYC).", "r²SCAN single point with electric field gradients (4 atoms, 3,456 k-points, spin-polarised): 84 s on 4 vCPUs (Intel Xeon).", "Together these used 10 vCPU-minutes."]}}